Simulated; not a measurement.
{"reaction": "[CuBr]2 → 2 CuBr", "what": "Splitting the dimer of copper monobromide, in the gas", "about": "Each species is calculated as one uncharged molecule in vacuum, in its lowest form found, whatever its form in a real solid, liquid or vapour. Molecules are chosen to fill series, and some have never been made.", "series": ["Splitting the dimer of MBr, in the gas", "Splitting the dimer of CuZ, in the gas"], "method": {"program": "The DFT code, in Gaussian basis sets, with all electrons and scalar relativity (X2C).", "structures": "Shapes, conformers and spins were searched with the learned potential OrbMol-v2. The lowest few of each spin were then relaxed in PBE0-D3(BJ), which also gave the harmonic vibrations. That used x2c-TZVPPall on C and H, and the energies' basis on other atoms.", "energies": "Single points on those structures, each with a search for lower electronic states, in x2c-TZVPPall (quadruple zeta from K on) with added diffuse functions, and with no counterpoise correction. Open shells are unrestricted, and so is a singlet where that lowers it. Each species has the spin that is lowest in ωB97M-V, which is the main method. ωB97M(2) is a double hybrid. Its second-order term can fail badly for a partly filled d shell, above all in the first row.", "CCSD(T)": "On restricted Hartree–Fock orbitals, in x2c-TZVPPall, plus MP2's change on going to x2c-QZVPPall with added diffuse functions. Hf to Hg instead have cc-pwCVTZ-PP and cc-pwCVQZ-PP, with core potentials. The valence is correlated, with any shells just under it, and the rest is frozen. It isn't extrapolated to a complete basis.", "thermal_terms": "An ideal gas at 1 bar, of rigid rotors with PBE0-D3(BJ)'s unscaled harmonic vibrations. The entropy of modes under about 100 cm⁻¹ is damped by Grimme's formula. Only one conformer counts, so entropies and free energies of floppy molecules are rough. All the methods share these terms, and the spin–orbit shift.", "charges_and_bond_orders": "Intrinsic charges and spin populations come from the DFT code's own form of intrinsic atomic orbitals, and bond orders are Wiberg–Mayer indices in similar orbitals.", "spin_orbit_coupling": "Only degenerate radicals' first-order lowering is counted, from their PBE0 orbitals, or for a free atom from the DFT code's built-in PBE atom."}, "check_against_measurements": "This reaction counts as unchecked, as the check had too few cases like it. On 20 measured enthalpies of splitting dimers (halides of Li, Na, K, Al, Ga, In, Sn and Fe, and Al2Me6), ωB97M-V is off by a mean of 5 kJ/mol (3.1%), and passes the marks that were set beforehand.", "check_of_the_search": "Of 139 random reactions that were searched again, with 2.5 times the effort and other random starts, 0 of 263 species and 2 of 32 saddles came out over 4 kJ/mol lower. The largest fall in a barrier was 41 kJ/mol (13%). The reaction enthalpies moved by a mean of 0.1 kJ/mol (0.04%). That leaves out 1 whose repeat hadn't ended.", "products_less_reactants": {"enthalpy_at_298_K_kJ_per_mol": {"ωB97M-V": 214.4, "PBE0-D3(BJ)": 217.2, "r²SCAN-D4": 235.1, "ωB97M(2)": 234.2, "CCSD(T)": 233.8}, "agreement": "The 5 values agree on its sign. They span 21 kJ/mol, or 10% of ωB97M-V's.", "its_parts_kJ_per_mol": {"ωB97M-V electronic energy": 216.9, "spin–orbit shift": 0.0, "PBE0-D3(BJ) zero-point energy": -2.4, "heating to 298 K": -0.2}, "PBE0-D3(BJ)_entropy_at_298_K_J_per_mol_K": 142, "ωB97M-V_Gibbs_energy_at_1_bar_kJ_per_mol": {"298 K": 172, "500 K": 143, "700 K": 114}, "D3(BJ)_dispersion's_part_of_PBE0's_value_kJ_per_mol": 10.2}, "ceilings_on_the_rate": {"method": "A rough ceiling, as no path was searched: the equilibrium constant, times the rate at which the two products would rejoin if every collision of hard spheres 5 Å across did so, and at most kT/h. A barrier to rejoining, a change of spin or the need to line up makes the real rate lower, perhaps by powers of ten. It's the forward rate alone, in the high-pressure limit, so a small molecule at a reactor's pressure can be far slower, and a surface far faster. The rates aren't checked against measurements, and an error of 10 kJ/mol changes one 8-fold at 300 °C. The methods share their entropies, whose error can be tenfold too, and isn't in the spread.", "200 °C": {"log10_of_the_rate_per_s": {"ωB97M-V": -6.8, "PBE0-D3(BJ)": -7.1, "r²SCAN-D4": -9.1, "ωB97M(2)": -9.0, "CCSD(T)": -9.0}, "spread_across_methods_in_powers_of_ten": 2.3, "in_ωB97M-V": {"set_by": "the products' parting", "ΔH_kJ_per_mol": 213, "log10_of_the_prefactor_of_exp(−ΔH/RT)_per_s": 16.7}}, "300 °C": {"log10_of_the_rate_per_s": {"ωB97M-V": -2.7, "PBE0-D3(BJ)": -3.0, "r²SCAN-D4": -4.6, "ωB97M(2)": -4.5, "CCSD(T)": -4.5}, "spread_across_methods_in_powers_of_ten": 1.9, "in_ωB97M-V": {"set_by": "the products' parting", "ΔH_kJ_per_mol": 212, "log10_of_the_prefactor_of_exp(−ΔH/RT)_per_s": 16.6}}, "400 °C": {"log10_of_the_rate_per_s": {"ωB97M-V": 0.2, "PBE0-D3(BJ)": -0.1, "r²SCAN-D4": -1.4, "ωB97M(2)": -1.4, "CCSD(T)": -1.3}, "spread_across_methods_in_powers_of_ten": 1.6, "in_ωB97M-V": {"set_by": "the products' parting", "ΔH_kJ_per_mol": 211, "log10_of_the_prefactor_of_exp(−ΔH/RT)_per_s": 16.6}}}, "species": [{"species": "[CuBr]2", "name": "copper monobromide dimer", "formula": "Br2Cu2", "spin": "singlet", "spins_tried": ["singlet", "quintet"], "starts_relaxed": {"by the learned potential": 54, "by DFT, until clearly higher": 3}, "in_PBE0-D3(BJ)": {"bonds_to_the_centre": [{"ligand": "Br", "count": 2, "binds": "bridging", "distances_Å": {"Cu–Br": [2.352, 2.353]}, "sum_of_those_bonds'_orders": 0.75, "ligand's_intrinsic_charge_e": -0.56}], "angles_degrees": {"Br–Cu–Br": [120]}, "distance_between_the_centres_Å": 2.37, "bond_order_between_the_centres": 0.08, "centre's_charge_e": {"intrinsic": 0.56, "Bader": 0.5}, "dipole_moment_D": 0.02, "highest_filled_level_eV": -6.98, "orbital_gap_eV": 4.94, "zero_point_energy_kJ_per_mol": 6.1, "entropy_at_298_K_J_per_mol_K": 355, "strongest_harmonic_infrared_bands_[cm⁻¹,km/mol]": [[126, 18], [247, 26]], "atoms_Å": "Cu 0.000 0.000 0.000; Br -1.225 1.357 -1.481; Cu -1.701 -0.943 -1.354; Br -0.488 -2.296 0.139"}}, {"species": "CuBr", "name": "copper monobromide", "formula": "BrCu", "spin": "singlet", "spins_tried": ["singlet", "triplet"], "starts_relaxed": {"by the learned potential": 14, "by DFT, until clearly higher": 2}, "in_PBE0-D3(BJ)": {"bonds_to_the_centre": [{"ligand": "Br", "count": 1, "distances_Å": {"Cu–Br": 2.176}, "bond_order": 0.76, "relaxed_force_constant_N_per_m": 200, "ligand's_intrinsic_charge_e": -0.55}], "centre's_charge_e": {"intrinsic": 0.55, "Bader": 0.49}, "dipole_moment_D": 4.65, "highest_filled_level_eV": -7.24, "orbital_gap_eV": 4.27, "zero_point_energy_kJ_per_mol": 1.9, "entropy_at_298_K_J_per_mol_K": 248, "strongest_harmonic_infrared_bands_[cm⁻¹,km/mol]": [[310, 10]], "atoms_Å": "Cu 0.000 0.000 0.000; Br 0.046 0.790 2.027"}}], "notes_on_the_results": {"remarks": ["The dimer is bridged by 2 Br."]}, "run_times": ["search over shapes, conformers and spins, with the learned potential OrbMol-v2, 2 runs (2 to 4 atoms): 11 to 37 s each on 4 vCPUs (AMD EPYC).", "PBE0-D3(BJ) relaxations and vibrations, in the DFT code (4 atoms): 593 s on 8 vCPUs (AMD EPYC).", "single points in four functionals, with PBE0's charges and bond orders, in the DFT code, 2 runs (2 to 4 atoms): 70 to 166 s each on 4 vCPUs (AMD EPYC).", "PBE0-D3(BJ) relaxations and vibrations, in the DFT code (2 atoms): 131 s on 4 vCPUs (AMD EPYC).", "CCSD(T) in a triple-zeta basis, and MP2 in a quadruple-zeta one, in the DFT code (4 atoms): 70 s on 16 vCPUs (AMD EPYC).", "CCSD(T) in a triple-zeta basis, and MP2 in a quadruple-zeta one, in the DFT code (2 atoms): 11 s on 4 vCPUs (AMD EPYC)."]}